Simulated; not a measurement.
{"formula": "TiNb5", "space_group": "C2/m", "property": "orbital make-up of the electronic states", "method": {"name": "r²SCAN, with Löwdin's projections of the states", "program": "our DFT code", "known_error": "In our tests on 61 crystals, our DFT code and VASP agreed within 0.05 eV on a centre and 1 point on a share nine times in ten, but another choice of orbitals often changes a share by 10 to 60% of itself, and typically moves a centre by 0.1 eV, or by 0.3 for an early metal's d and 0.7 for a metal's p."}, "notes": ["Our DFT code projects the states on free atoms' orbitals, made orthogonal by Löwdin's method, and our own script averages over energy, so counts and shares are approximate.", "A shell's centre is the mean energy of the middle 80% of its filled states, over all its element's atoms, and its marks are the means around their 10% and 90% points. Its count includes its share of the bonds, so a formally empty shell has one too.", "Energies are from the Fermi level, and states are counted down to −17 eV. A shell may have gaps between its marks, so its centre is a mean and needn't be a level. Weight in a distant band can pull a mark far out, and the centre too.", "Densities of states are of both spins, and are converged to about 5%, except beside narrow peaks and in dips. Those at the Fermi level are averaged over about 0.1 eV, so beside a steep edge they take in its tail.", "The rest of the states lies in shells that aren't named, such as most elements' outer s, or in no orbital, as between the atoms. Most metals' empty p shells aren't projected on, so their neighbours' counts and shares take in part of that weight."], "structure": {"cell": {"a": 9.868, "b": 4.631, "c": 5.791, "beta": 125.93}, "sites": [["Ti", "2a", 0, 0, 0], ["Nb", "2c", 0, 0, 0.5], ["Nb", "4i", 0.3282, 0, 0.003], ["Nb", "4i", 0.3374, 0, 0.5151]], "relaxed_in": "r²SCAN", "starting_structure": "a calculated one from the Alexandria database"}, "values": {"filled_shells": {"Ti 3d": {"electrons_per_atom": 2.7, "centre_eV": -1.28, "lower_mark_eV": -2.9, "upper_mark_eV": -0.2}, "Nb 4d": {"electrons_per_atom": 4.3, "centre_eV": -1.64, "lower_mark_eV": -3.2, "upper_mark_eV": -0.3}}, "states_at_the_fermi_level_per_eV_per_atom": 1.56, "mean_states_per_eV_per_atom_in_ranges_from_the_fermi_level": {"−1.5 to 0 eV": 1.54, "−0.3 to 0 eV": 1.52, "0 to 0.3 eV": 1.31, "0 to 1.5 eV": 0.75}, "shares_at_the_fermi_level_percent": {"Nb 4d": 66, "Ti 3d": 19, "the rest": 15}, "states_at_the_fermi_level_per_eV_per_atom_of_its_element": {"Ti 3d": 1.82, "Nb 4d": 1.23}}, "ground_state": {"method": "r²SCAN", "program": "our DFT code", "energy_above_hull_meV_per_atom": 15, "magnetic_order": "none"}, "notes_on_the_results": {"notes": ["Within 1.5 eV of the Fermi level the density of states, per eV and atom and averaged over about 0.1 eV, is highest (1.86) at −1.35 eV. It stays above half of that from −1.68 to +0.47 eV, which reaches beyond those 1.5 eV. Within 1.5 eV of the Fermi level it is lowest (0.41) at +1.10 eV."]}, "run_times": {"this_property": ["Our DFT code, r²SCAN single point with density of states (6 atoms, 10×10×10 k-mesh, 18×18×18 k-mesh for the density of states): 35 s on 16 vCPUs (AMD EPYC)."]}}